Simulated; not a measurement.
{"formula": "LiSrSmS3", "space_group": "C2/m", "property": "electric field gradients and quadrupole couplings", "method": {"name": "r²SCAN", "program": "our DFT code", "known_error": "In our tests on 74 crystals, 83 quadrupole couplings of various elements lay typically 10% from the measured ones, and within 25% four times in five, though small ones can be far off."}, "notes": ["The gradients are for atoms at rest. Vzz is the tensor's principal value of largest size. A coupling is the size of eQVzz/h, for the isotope's tabulated quadrupole moment Q (Stone, IAEA, INDC(NDS)-0833, 2021). A site's number counts its element's sites in the structure's order.", "Any hyperfine field from the 4f moments of Sm is left out.", "The remaining notes are on the crystal's structure and ground state.", "Sm is calculated as trivalent, with its 4f electrons held in the core, so their moment and levels are left out. Its PAW file is pslibrary's, regenerated with an added f projector that was set by agreement with VASP.", "Sm's empty 4f level may really lie below the conduction band, and narrow the gap.", "The gap in r²SCAN is typically 20 to 30% too narrow, by our tests."], "caution": "Some of these results are doubtful; see the notes after them.", "values": {"sites": {"Li": {"Vzz_1e21_V_per_m2": -0.129, "asymmetry": 0.17, "Vzz_axis": "along c (towards a neighbouring S)", "isotope": "7Li", "quadrupole_coupling_size_MHz": 0.125, "highest_NQR_line_MHz": 0.063}, "Sr": {"Vzz_1e21_V_per_m2": 3.22, "asymmetry": 0.29, "isotope": "87Sr", "quadrupole_coupling_size_MHz": 23.7, "highest_NQR_line_MHz": 3.93}, "Sm": {"Vzz_1e21_V_per_m2": null}, "S1": {"Vzz_1e21_V_per_m2": -1.3, "asymmetry": 0.7, "isotope": "33S", "quadrupole_coupling_size_MHz": 2.18, "highest_NQR_line_MHz": 1.18}, "S2": {"Vzz_1e21_V_per_m2": -1.54, "asymmetry": 0.92, "isotope": "33S", "quadrupole_coupling_size_MHz": 2.58, "highest_NQR_line_MHz": 1.46}, "S3": {"Vzz_1e21_V_per_m2": -0.52, "asymmetry": 0.53, "isotope": "33S", "quadrupole_coupling_size_MHz": 0.867, "highest_NQR_line_MHz": 0.453}, "S4": {"Vzz_1e21_V_per_m2": 0.54, "asymmetry": 0.82, "isotope": "33S", "quadrupole_coupling_size_MHz": 0.909, "highest_NQR_line_MHz": 0.503}}}, "structure": {"cell": {"a": 17.199, "b": 4.019, "c": 8.372, "beta": 104.28}, "sites": [["Li", "4i", -0.0022, 0, 0.7001], ["Sr", "4i", 0.3673, 0, 0.9347], ["Sm", "4i", 0.3342, 0, 0.4081], ["S", "2a", 0, 0, 0], ["S", "2d", 0, 0.5, 0.5], ["S", "4i", 0.1662, 0, 0.3565], ["S", "4i", 0.1757, 0, 0.8216]], "relaxed_in": "r²SCAN", "starting_structure": "a calculated one from the Open Quantum Materials Database"}, "ground_state": {"method": "r²SCAN", "program": "our DFT code", "energy_above_hull_meV_per_atom": 0, "magnetic_order_without_4f_moments": "none"}, "notes_on_the_results": {"notes": ["In 10²¹ V/m², Vzz comes out as −1.66 (asymmetry 0.56) at Sm. That isn't given as a value, since the 4f electrons are frozen as a round shell, which leaves out their own gradient.", "Where the asymmetry is near 1, Vzz's sign and axis say little."]}, "run_times": {"this_property": ["Our DFT code, r²SCAN single point with electric field gradients (12 atoms, 135 k-points): 17 s on 4 vCPUs (Intel Xeon)."]}}